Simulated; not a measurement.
{"series": "Displacing an atom A, bonded to 4 X, in crystals AX of the wurtzite structure, with the kick's direction fixed (random direction 2, along [−0.7 1 −0.3 0.12], 50° from pointing at a bonded neighbour)", "what_changes": "the crystal", "about": "These values are gathered from the members' own records, and the series may have further members that aren't given here. A pair of members is compared in the methods that have both. The methods disagree on it if two put it in opposite orders, each by more than any stated margin, and it's otherwise too close to tell if one is within that margin. Signs are counted likewise. A percentage is null where the mean size is within the margin. Agreement between methods doesn't show that they're right.", "quantities": [{"quantity": "the threshold displacement energy for any lasting damage, in eV", "methods_and_checks": ["Molecular dynamics in r²SCAN, in VASP, from rest, in cells of about 140 to 200 atoms. The damage may be among any of the crystal's elements, and not only the struck one. In tetrahedral semiconductors this method passed its check against measurements. It sets r²SCAN's least threshold for a vacancy and an interstitial, over 10 to 16 directions, against one study's least threshold for each atom, as measured by irradiation with electrons: Si in Si, 10.4 against 12.9 eV (−19%, Loferski and Rappaport, Phys. Rev. 111, 432 (1958)); Ge in Ge, 9.52 against 14.5 eV (−34%, Loferski and Rappaport, Phys. Rev. 111, 432 (1958)); C in diamond, 31.1 against 35 eV (−11%, Phys. Rev. B 14, 3690 (1976)); C in SiC (3C), 18 against 21 eV (−14%, Limoge, C. R. Physique 9, 370 (2008)); As in GaAs, 10.4 against 10 eV (+4%, Barry et al., IEEE Trans. Nucl. Sci. 37, 1726 (1990)); P in InP, 10.4 against 8 eV (+30%, Massarani and Bourgoin, Phys. Rev. B 34, 2470 (1986)); Ga in GaN, 23.7 against 19 eV (+25%, IEEE Trans. Nucl. Sci. (2002)). The median error is 19%, against a pass mark of 25%. Of the 13 pairs whose measured values differ by a factor of 1.5 or more, 11 are in the right order, against a mark of 80%, and the error in their log ratios is 32% of those ratios' size, against a mark of 50%. Our rule for an empty site was changed after InP's first results had been seen. That is 7 of the 14 atoms that were planned, and the rest were left out for their cost and their little use in chips. Indium in InP wasn't among them, as its two measurements disagree (3 to 4 eV, and 6.7), but our 10.4 eV is at least 55% over both, and with 6.7 the pairs' order would just miss its mark. Our damage may be among any element and has to last only a picosecond or less, whereas a measurement is put down to one element, and sees only defects that last far longer."], "members": [{"member": "Al in AlN", "r²SCAN": 37.4}, {"member": "Ga in GaN", "r²SCAN": 34.2, "PBEsol": 41.0}]}, {"quantity": "the threshold displacement energy for a vacancy and an interstitial, in eV", "methods_and_checks": ["Molecular dynamics in r²SCAN, in VASP, from rest, in cells of about 140 to 200 atoms. The damage may be among any of the crystal's elements, and not only the struck one. In tetrahedral semiconductors this method passed its check against measurements. It sets r²SCAN's least threshold for a vacancy and an interstitial, over 10 to 16 directions, against one study's least threshold for each atom, as measured by irradiation with electrons: Si in Si, 10.4 against 12.9 eV (−19%, Loferski and Rappaport, Phys. Rev. 111, 432 (1958)); Ge in Ge, 9.52 against 14.5 eV (−34%, Loferski and Rappaport, Phys. Rev. 111, 432 (1958)); C in diamond, 31.1 against 35 eV (−11%, Phys. Rev. B 14, 3690 (1976)); C in SiC (3C), 18 against 21 eV (−14%, Limoge, C. R. Physique 9, 370 (2008)); As in GaAs, 10.4 against 10 eV (+4%, Barry et al., IEEE Trans. Nucl. Sci. 37, 1726 (1990)); P in InP, 10.4 against 8 eV (+30%, Massarani and Bourgoin, Phys. Rev. B 34, 2470 (1986)); Ga in GaN, 23.7 against 19 eV (+25%, IEEE Trans. Nucl. Sci. (2002)). The median error is 19%, against a pass mark of 25%. Of the 13 pairs whose measured values differ by a factor of 1.5 or more, 11 are in the right order, against a mark of 80%, and the error in their log ratios is 32% of those ratios' size, against a mark of 50%. Our rule for an empty site was changed after InP's first results had been seen. That is 7 of the 14 atoms that were planned, and the rest were left out for their cost and their little use in chips. Indium in InP wasn't among them, as its two measurements disagree (3 to 4 eV, and 6.7), but our 10.4 eV is at least 55% over both, and with 6.7 the pairs' order would just miss its mark. Our damage may be among any element and has to last only a picosecond or less, whereas a measurement is put down to one element, and sees only defects that last far longer."], "members": [{"member": "Al in AlN", "r²SCAN": 37.4}, {"member": "Ga in GaN", "r²SCAN": 34.2}]}, {"quantity": "the energy stored in the relaxed damage that the weakest damaging kick leaves, in eV", "methods_and_checks": ["Single points in VASP, without spin, on the damage that r²SCAN's molecular dynamics left, relaxed in r²SCAN. The members' damage may be of different kinds. These energies haven't been checked against measurements."], "members": [{"member": "Al in AlN", "r²SCAN": 11.65, "PBEsol": 11.1, "RPBE": 11.38, "HSE06": 11.55}, {"member": "Ga in GaN", "r²SCAN": 11.76, "PBEsol": 11.12, "RPBE": 11.44, "HSE06": 11.77}], "agreement": {"margin": 0.2, "all methods": {"on_each_member's_sign": {"agree": 2, "disagree": 0}, "on_each_pair's_order": {"agree": 0, "disagree": 0, "too_close_to_tell": 1}}, "PBEsol against r²SCAN": {"on_each_member's_sign": {"agree": 2, "disagree": 0}, "on_each_pair's_order": {"agree": 0, "disagree": 0, "too_close_to_tell": 1}, "mean_difference": -0.595, "mean_absolute_difference_as_percent_of_the_mean_size": 5.1, "mean_absolute_difference_in_changes_between_members_as_percent_of_their_mean_size": null}, "RPBE against r²SCAN": {"on_each_member's_sign": {"agree": 2, "disagree": 0}, "on_each_pair's_order": {"agree": 0, "disagree": 0, "too_close_to_tell": 1}, "mean_difference": -0.295, "mean_absolute_difference_as_percent_of_the_mean_size": 2.5, "mean_absolute_difference_in_changes_between_members_as_percent_of_their_mean_size": null}, "HSE06 against r²SCAN": {"on_each_member's_sign": {"agree": 2, "disagree": 0}, "on_each_pair's_order": {"agree": 0, "disagree": 0, "too_close_to_tell": 1}, "mean_difference": -0.045, "mean_absolute_difference_as_percent_of_the_mean_size": 0.5, "mean_absolute_difference_in_changes_between_members_as_percent_of_their_mean_size": null}}}]}